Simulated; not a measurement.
{"formula": "Cs2CuNbSe4", "space_group": "Fddd", "property": "refractive index and optical absorption", "method": {"name": "r²SCAN+rVV10 by independent particles, moved to HSE06's gap, without excitons, local fields, phonons or spin–orbit coupling", "program": "dft", "known_error": "In our tests on 54 crystals with direct gaps over 1.2 eV, it missed the refractive index measured below the gap by 3% on average, while Abbe numbers were about a quarter too high, and absorption near the edge was often only half the measured."}, "notes": ["The onsets share the error of HSE06's gap. In our tests on nine compounds of Cu with an early transition metal, HSE06 was usually too wide, by 0.3 eV on average, and in two such oxides of Ag it was within 0.25.", "Coordinates of k are in the reciprocal axes of the conventional cell.", "The remaining notes are on the crystal's structure and ground state.", "r²SCAN+rVV10 puts Cu's and Ag's filled d levels too high, so such a compound's gap is typically 0.6 to 1.1 eV too narrow, and can close."], "caution": "Some of these results are doubtful; see the notes after them.", "structure": {"origin_choice": 2, "cell": {"a": 5.773, "b": 14.454, "c": 25.259}, "sites": [["Cs", "16g", 0.125, 0.125, 0.4461], ["Cu", "8a", 0.125, 0.125, 0.125], ["Nb", "8b", 0.125, 0.125, 0.625], ["Se", "32h", 0.1219, 0.2796, 0.9295]], "relaxed_in": "r²SCAN+rVV10", "starting_structure": "a measured one from the Crystallography Open Database"}, "values": {"refractive_index_at_long_wavelengths": 2.27, "electronic_permittivity": 5.17, "refractive_index_at_589_nm": 2.47, "refractive_index_at_589_nm_by_polarisation": {"along a": 2.64, "along b": 2.4, "along c": 2.36}, "birefringence_at_long_wavelengths": 0.208, "birefringence_at_589_nm": 0.286, "abbe_number": null, "onset_of_direct_absorption_at_1_per_μm_eV": 2.91, "onset_above_band_gap_eV": 0.37, "onset_of_direct_absorption_at_10_per_μm_eV": 3.04, "direct_absorption_at_589_nm_per_μm": 0, "efficiency_of_an_ideal_solar_cell_0.5_μm_thick_by_direct_absorption_percent": 4.8}, "ground_state": {"method": "r²SCAN+rVV10", "program": "dft", "energy_above_hull_meV_per_atom": 0, "magnetic_order": "none"}, "notes_on_the_results": {"notes": ["Every transition is moved up by 0.67 eV, which makes the least direct gap 2.91 eV, as in HSE06. The band gap in HSE06 is 2.54 eV, and without phonons nothing is absorbed between the two.", "The transition across r²SCAN+rVV10's least direct gap, at a point near k = (0.47, 0, 0), is weak: its Kane energy 2|p|²/m is 0.21 eV, as a mean over polarisations (0.00 along a, 0.22 along b and 0.42 along c). That is summed over the 2 transitions within about 0.03 eV of the lowest. The first transition at that point whose mean Kane energy is 1 eV or more lies 2.06 eV higher.", "The polarisations' onsets lie close together: their spread, from where one reaches 1 per μm to where all do, is 0.07 eV.", "Up to 10 eV, the mean ε₂, smoothed, has 6 peaks, of which the lowest in energy and the most prominent are 5.2 at 3.2 eV, 5.5 at 3.9 eV, 5.9 at 5.8 eV and 4.3 at 8.1 eV.", "The mean index rises by 0.2188 from 656 to 486 nm, for an Abbe number of 6.7, which doesn't count, since with phonons the crystal would absorb some of that light across its indirect gap.", "Sunlight (AM1.5G) offers 5.7 mA/cm² above the band gap of 2.54 eV, of which a film 500 nm thick on a mirror, with no reflection at its front, absorbs 2.4 by direct transitions. With only the radiative loss of a perfect absorber with that gap, a film's efficiency would be 4.8%. With so indirect a gap a real film also absorbs with a phonon's help, as silicon does, and could be far more efficient."]}, "run_times": {"this_property": ["HSE06 single point with band energies (16 atoms, 24 k-points, bands at 2 k-points): 38 s on 32 vCPUs (Intel Xeon).", "r²SCAN+rVV10 single point with independent-particle optics, 2 runs (16 atoms, 40 k-points): 62 s (1 k-point for the optics, 42 empty bands) and 14 min (101 empty bands) on 4 vCPUs (AMD EPYC).", "Together these used 79 vCPU-minutes."]}}